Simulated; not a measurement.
{"formula": "LaYSe3", "space_group": "Pnma", "property": "orbital make-up of the electronic states", "method": {"name": "r²SCAN+rVV10, with Löwdin's projections of the states", "program": "our DFT code", "known_error": "In our tests on 61 crystals, our DFT code and VASP agreed within 0.05 eV on a centre and 1 point on a share nine times in ten, but another choice of orbitals often changes a share by 10 to 60% of itself, and typically moves a centre by 0.1 eV, or by 0.3 for an early metal's d and 0.7 for a metal's p."}, "notes": ["Our DFT code projects the states on free atoms' orbitals, made orthogonal by Löwdin's method, and our own script averages over energy, so counts and shares are approximate.", "A shell's centre is the mean energy of the middle 80% of its filled states, over all its element's atoms, and its marks are the means around their 10% and 90% points. Its count includes its share of the bonds, so a formally empty shell has one too.", "The shares of the highest filled and the lowest empty state are means over any states that are degenerate with them. Those within 0.3 eV can differ, since a flatter band nearby can outweigh that state.", "The rest of the states lies in shells that aren't named, such as most elements' outer s, or in no orbital, as between the atoms. Most metals' empty p shells aren't projected on, so their neighbours' counts and shares take in part of that weight.", "The d shells of La and Y are wide enough to take in part of the neighbours' states, so their weight in the filled states can be too high.", "The f shell of La is empty in the free atom, so its count is mixed in from other states, and its weight in the filled states depends much on the projection.", "r²SCAN puts the empty f levels of La too low, so their share of the lowest empty states can be too high.", "These states are calculated without spin–orbit coupling, which would split Se 4p."], "caution": "The crystal's structure or ground state is in some doubt; see the notes after the results.", "structure": {"cell": {"a": 7.782, "b": 4.198, "c": 16.047}, "sites": [["La", "4c", 0.1396, 0.25, 0.2001], ["Y", "4c", 0.272, 0.25, 0.9567], ["Se", "4c", 0.0099, 0.25, 0.3951], ["Se", "4c", 0.1526, 0.25, 0.7846], ["Se", "4c", 0.3742, 0.25, 0.5602]], "relaxed_in": "r²SCAN+rVV10", "starting_structure": "a calculated one from the Alexandria database"}, "values": {"filled_shells": {"La 5d": {"electrons_per_atom": 1.8, "centre_eV": null, "lower_mark_eV": null, "upper_mark_eV": -1.2}, "La 4f": {"electrons_per_atom": 0.2, "centre_eV": -1.67, "lower_mark_eV": -3.2, "upper_mark_eV": -0.6}, "Y 4d": {"electrons_per_atom": 1.8, "centre_eV": null, "lower_mark_eV": null, "upper_mark_eV": -1.0}, "Se 4p": {"electrons_per_atom": 4.7, "centre_eV": -2.22, "lower_mark_eV": -3.7, "upper_mark_eV": -0.8}}, "shares_within_0.3_eV_of_the_valence_band_top_percent": {"Se 4p": 86, "La 5d": 5, "Y 4d": 4, "La 4f": 2, "the rest": 3}, "shares_within_0.3_eV_of_the_conduction_band_bottom_percent": {"La 5d": 52, "Y 4d": 27, "La 4f": 7, "Se 4p": 7, "the rest": 8}, "shares_of_the_highest_filled_state_percent": {"Se 4p": 87, "Y 4d": 5, "La 5d": 4, "La 4f": 2, "the rest": 2}, "shares_of_the_lowest_empty_state_percent": {"La 5d": 55, "Y 4d": 28, "La 4f": 5, "Se 4p": 4, "the rest": 8}}, "ground_state": {"method": "r²SCAN+rVV10", "program": "our DFT code", "energy_above_hull_meV_per_atom": 3, "magnetic_order": "none"}, "notes_on_the_results": {"notes": ["Part of La 5d lies far down, among the s bands, which pull its lower mark down to −11.3 eV, and can pull its centre too, which comes out at −3.39 eV, so neither is given as a value.", "Part of Y 4d lies far down, among the s bands, which pull its lower mark down to −11.0 eV, and can pull its centre too, which comes out at −3.10 eV, so neither is given as a value.", "Energies are from the valence-band top, and states are counted down to −12 eV, or −17 for La 5d, Y 4d and Se 4p. A shell may have gaps between its marks, so its centre is a mean and needn't be a level. Weight in a distant band can pull a mark far out, and the centre too.", "The remaining notes are on the crystal's structure and ground state.", "At its size, the gap in r²SCAN+rVV10 is typically 20 to 40% too narrow, by our tests, and can be under half the real one."]}, "run_times": {"this_property": ["Our DFT code, r²SCAN+rVV10 single point with density of states (20 atoms, 84 k-points, 364-point k-mesh for the density of states): 72 s on 16 vCPUs (AMD EPYC)."]}}